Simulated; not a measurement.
{"formula": "GdPd", "space_group": "Cmcm", "property": "relaxed structure and ground state", "method": {"name": "revPBE+D3", "program": "dft", "in_general": "The crystal is relaxed with density functional theory in a plane-wave PAW code, using revPBE+D3, with spin. That is revPBE, a GGA functional, with the D3(BJ) correction for dispersion forces. DFT starts from a learned potential's guess (PET-MAD or PET-OMat) where that lies near the starting structure, and from the starting structure too where the guess goes far. A few collinear magnetic orders are tried wherever a moment survives, and the relaxation keeps the starting symmetry unless such an order lowers it. All this is at 0 K, for perfectly ordered crystals, without zero-point energy, spin–orbit coupling or a Hubbard U."}, "values": {"volume_Å3_per_atom": 21.73, "density_g_per_cm3": 10.07, "formation_energy_eV_per_atom": -0.812, "band_gap_eV": 0.0, "magnetic_order": "antiferromagnetic", "net_spin_moment_μB_per_formula_unit": 0.0, "largest_atomic_spin_moment_μB": 6.97}, "structure": {"cell": {"a": 3.655, "b": 10.516, "c": 4.522}, "sites": [["Gd", "4c", 0, 0.1388, 0.25], ["Pd", "4c", 0, 0.4125, 0.25]], "relaxed_in": "revPBE+D3", "starting_structure": "a measured one from the Crystallography Open Database", "before_relaxation": {"space_group": "Cmcm", "cell": {"a": 3.736, "b": 10.55, "c": 4.548}, "sites": [["Gd", "4c", 0, 0.14, 0.25], ["Pd", "4c", 0, 0.415, 0.25]]}}, "measured": ["Measured at an unlisted temperature: a = 3.736 Å, b = 10.550 Å and c = 4.548 Å (Comptes Rendus Hebdomadaires des Seances de l'Academie des Sciences, Serie B 266, 1483, 1968; COD 1522695). The relaxed volume is 3.0% smaller. In the measured cell, the relaxed fractional coordinates put every atom within 0.03 Å of its measured place."], "notes_on_the_results": {"notes": ["Relaxed GdPd: space group Cmcm, 4 atoms in the primitive cell, 21.73 Å³ per atom, 10.07 g/cm³", "Neighbours: Gd has 7 Pd (1 at 2.88, 4 at 2.96 and 2 at 3.00 Å) and 8 Gd (2 at 3.66, 2 at 3.69 and 4 at 3.73 Å). Pd has 7 Gd (1 at 2.88, 4 at 2.96 and 2 at 3.00 Å) and 2 Pd at 2.92 Å.", "Formation energy: −0.812 eV per atom, from hcp Gd (space group P6_3/mmc, antiferromagnetic in revPBE+D3, unlike the real metal) and fcc Pd (space group Fm-3m).", "Magnetism: antiferromagnetic, with no net moment. Spins are opposed in all of the Gd–Gd pairs at 3.66 Å and in all at 3.69 Å. The spins form (110) layers 1.0 to 2.5 Å apart, two up and two down. The moments within atomic spheres, whose radii are about 0.4 of each atom's shortest bond and so grow with it, are Gd ±6.97 μB.", "This is the lowest state found from nine collinear starts. On the structure relaxed from parallel spins, rougher runs with fewer k-points give the states these energies in meV per Gd, by the share of Gd–Gd pairs that are opposed: this order (all at 3.66 Å, all at 3.70 Å, half at 3.73 Å and half at 5.57 Å), −7.8; all at 3.66 Å, half at 3.70 Å, half at 3.73 Å and half at 5.57 Å, −5.5; none at 3.66 Å, half at 3.70 Å, half at 3.73 Å and all at 5.57 Å, −3.5; none at 3.66 Å, half at 3.70 Å, half at 3.73 Å and none at 5.57 Å, −2.0; parallel, 0. With each relaxed and with the full k-points, this state lies 5.6 meV per Gd below parallel spins. The list leaves out further states, from −1.2 up.", "This order strains the crystal by up to 0.3%, which is averaged out in the structure above.", "Band gap (revPBE+D3): none, so it is a metal. The density of states at the Fermi level, averaged over about 0.1 eV, is 0.71 per eV per atom."]}, "run_times": {"this_calculation": ["revPBE+D3 single point, 12 runs (spin-polarised): from 4 s (4 atoms, 120 k-points) to 19 s (8 atoms, 192 k-points, light settings) on 4 vCPUs (AMD EPYC), summing to 2.1 min.", "revPBE+D3 single point (8 atoms, 1,280 k-points, spin-polarised): 77 s on 16 vCPUs (AMD EPYC).", "revPBE+D3 relaxation (4 atoms, 420 k-points, spin-polarised, 6 steps): 12 s on 4 vCPUs (AMD EPYC).", "revPBE+D3 relaxation, 3 runs (spin-polarised): from 16 s (4 atoms, 2,560 k-points, 6 steps) to 50 s (8 atoms, 1,280 k-points, 4 steps) on 16 vCPUs (AMD EPYC), summing to 84 s.", "revPBE+D3 single point with band energies (8 atoms, 1,280 k-points, bands at 378 k-points, spin-polarised): 28 s on 16 vCPUs (AMD EPYC).", "s-dftd3, D3 dispersion energies at several volumes (4 atoms): 1 s on 4 vCPUs (AMD EPYC).", "Together these used 60 vCPU-minutes."]}}